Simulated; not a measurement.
{"material": "A free film of rutile (P4₂/mnm) GeO2 with (101) faces, 6 layers of cations thick, in a 2×1 cell, at its crystal's own lattice, with 2 × (O replaced by 2 F) on each face of the cell", "series": ["A free film of a compound in the phase rutile (P4₂/mnm) with (101) faces, 6 layers of cations thick, in a 2×1 cell, at its crystal's own lattice, with 2 × (O replaced by 2 F) on each face of the cell. What changes is the compound.", "A free film of rutile (P4₂/mnm) GeO2 with (101) faces, 6 layers of cations thick, in a 2×1 cell, at its crystal's own lattice, with both faces ended alike. What changes is the ending.", "A free film of rutile (P4₂/mnm) GeO2 with (101) faces, 6 layers of cations thick, in a 2×1 cell, at its crystal's own lattice, with n × (O replaced by 2 F) on each face of the cell. What changes is the number n."], "method": "Plane-wave PAW DFT in VASP 6.6.1, with static nuclei and a 600 eV cutoff, on a neutral periodic film of Ge24O44F8 with 14 Å of vacuum and a dipole correction. It was cut from the crystal's r²SCAN+rVV10 structure (indexed on a cell of 4.404, 4.404 and 2.875 Å at 90.0°, 90.0° and 90.0°), with a face of 8.808 × 5.259 Å at 90.0°. Energies are on a 1×3 k-mesh that is shifted off Γ. Levels are on a 2×4 one with Γ, which can miss a band's edge, and so are HSE06's energies, as differences from r²SCAN+rVV10's. One-shot HSE06 is HSE06's energy and levels on r²SCAN+rVV10's orbitals, without self-consistency. There is no vibrational energy, substrate or electrode. The learned potential PET-MAD, with an electrostatic term of ours, relaxed 739 arrangements of a face on 2 cuts of the crystal, with the inside held, and then 52 whole films. It also relaxed 3 starts made from the forms that like films take at another thickness or strain, in a smaller cell or in a like compound. With steps from PET-MAD, r²SCAN+rVV10 relaxed 6 structures, and this is the lowest that keeps the phase. The others ended +0.47, +0.67, +0.86, +0.97 and +1.01 eV from it. No larger cell was searched, and no other phase unless this film or a like one fell into it. Its cations were cut only as they can be in the face's smallest cell. Every atom was free, with no symmetry. The other functionals' values are single points on that structure and on its crystal's. By our own marks, a film keeps its phase if at most a twentieth of its middle layers' bonds break, as few are new, and as vectors they lie within 0.35 Å of the crystal's on average. A bond that moves by over 1.2 Å counts as broken.", "known_errors": ["We have no measured energy for this sort of ending.", "The crystals' ionisation energies in HSE06, one-shot or self-consistent, against 9 from photoemission on oxides and GaN: 7% off on average (our mark is 10%), and 3 are too large in size; the changes between them are 71% off (mark 50%), and 24 of 27 go the right way. This missed our marks.", "A search with twice the effort, from another seed, found a lower form, by over 0.02 J/m², in 3 of 34 films with an ending or moved ions that keep their phase. The largest gain was 0.09 J/m², or 8% of their mean surface energy.", "The records give the forms so found, but a film with no such start may have missed as much.", "In PBEsol, Quantum ESPRESSO's energies for each area differ from VASP's by 1.1% on average, in 82 of our bare films.", "On average over the 15 of our bare GeO2 films that had both, one-shot HSE06 differs from self-consistent HSE06 by 0.5% in the energy for each area, +0.01 eV (+0.1%) in the ionisation energy and -0.02 eV (-0.6%) in the gap."], "doubts": ["It was cut through a plane of cations, which left at least one face grooved or stepped, with its outer plane only partly filled. Its layers here are equal groups of cations in order of their heights as cut, and one may span two planes."], "thickness_at_the_crystal's_density_nm": 1.44, "r²SCAN+rVV10_phase": "Of the 84 bonds that its middle has as cut, it has broken 0, and it has made 0 new. As vectors they lie 0.05 Å from the crystal's. The coordination there is 6.0. So it keeps its phase.", "energies": {"about": "The film's energy over that of its crystal and the gases, for the area of its two faces, so it's their mean. The cell takes up 8 HF and gives off 4 H2O, as free molecules at 0 K.", "surface_energy_J_per_m2": {"r²SCAN+rVV10": 0.728, "r²SCAN": 0.505, "PBEsol": 0.48, "LDA": 0.606, "one-shot HSE06": 0.408, "spread_as_percent_of_the_main_value": 44}, "the_compound's_usual_phase": "rutile (P4₂/mnm)", "the_film's_energy_over_that_phase's_crystal_and_the_gases_meV_per_cation": {"r²SCAN+rVV10": 175.5, "r²SCAN": 121.6, "PBEsol": 115.6, "LDA": 146.0, "one-shot HSE06": 98.4}, "coverage": "4.32 × (O replaced by 2 F) per nm²", "energy_of_the_change_from_the_bare_film_eV": {"for": "each (O replaced by 2 F)", "r²SCAN+rVV10": -1.932, "r²SCAN": -1.86, "PBEsol": -1.63, "LDA": -1.934, "one-shot HSE06": -1.726, "methods_agree_on_the_sign": "yes"}}, "r²SCAN+rVV10_stress": {"about": "The film's stress beyond its crystal's, as the mean of its two faces. It's positive where a face would shrink, and x is along the cell's first axis.", "surface_stress_N_per_m": {"xx": -3.53, "yy": -1.85, "xy": -0.01}}, "levels_eV": {"the_top's_vacuum_over_the_bottom's": {"r²SCAN+rVV10": 0.0, "r²SCAN": 0.0, "PBEsol": 0.0, "LDA": 0.0}, "about_the_edges": "Against the vacuum beside each face. The film's own edges are its last filled and first empty levels, wherever in the film they lie. The crystal's edges are those of the bulk, placed by the mean potential at the middle layers' cations, so they leave out surface states and confinement.", "the_film's_own_edges": {"r²SCAN+rVV10": {"top": {"ionisation_energy": 8.72, "electron_affinity": 5.77}, "bottom": {"ionisation_energy": 8.72, "electron_affinity": 5.77}, "gap": 2.95}, "one-shot HSE06": {"top": {"ionisation_energy": 9.62, "electron_affinity": 5.45}, "bottom": {"ionisation_energy": 9.62, "electron_affinity": 5.45}, "gap": 4.17}}, "the_crystal's_edges": {"r²SCAN+rVV10": {"top": {"ionisation_energy": 8.57, "electron_affinity": 6.11}, "bottom": {"ionisation_energy": 8.57, "electron_affinity": 6.11}, "gap": 2.46}, "one-shot HSE06": {"top": {"ionisation_energy": 9.47, "electron_affinity": 5.79}, "bottom": {"ionisation_energy": 9.47, "electron_affinity": 5.79}, "gap": 3.68}}, "change_in_the_crystal's_ionisation_energy_from_the_bare_film_as_the_faces'_mean": {"r²SCAN+rVV10": 0.82, "one-shot HSE06": 0.82, "methods_agree_on_the_sign": "yes"}}, "r²SCAN+rVV10_structure": {"about": "Coordinations are Hoppe's effective ones, with their weighted bond lengths. An anion's charge is Bader's, with its hydrogens'. A face's anions are those down to 1.2 Å under its outer layer of cations.", "space_group_within_0.05_A": "P2_1", "its_cut_leaves_two_like_faces": true, "the_crystal": {"coordination": 6.0, "bond_A": 1.887, "bader_charge_e": 2.59, "anions": ["8 O on 3 cations at 1.89 Å, -1.30 e"]}, "layers_of_cations_from_the_top": {"coordination": [4.8, 5.9, 6.0, 6.0, 5.9, 4.8], "bond_A": [1.815, 1.882, 1.887, 1.887, 1.882, 1.815], "bader_charge_e": [2.59, 2.58, 2.59, 2.59, 2.58, 2.59]}, "each_face's_anions_and_any_foreign_ones_inside": {"top": ["4 F on 1 cation at 1.73 Å, -0.70 e", "2 O on 2 cations at 1.76 Å, -1.23 e", "4 O on 3 cations at 1.88 Å, -1.26 e"], "bottom": ["4 F on 1 cation at 1.73 Å, -0.70 e", "2 O on 2 cations at 1.76 Å, -1.23 e", "4 O on 3 cations at 1.88 Å, -1.27 e"]}, "cell_A": [[8.808, 0.0, 0.0], [0.0, 5.259, 0.0], [0.0, 0.0, 30.6]], "fractional_positions": {"F": "0.0757 0.5103 0.7706; 0.5757 0.5101 0.7706; 0.3915 0.9670 0.7083; 0.8915 0.9669 0.7083; 0.6409 0.3142 0.2917; 0.1409 0.3142 0.2917; 0.8255 0.7719 0.2294; 0.3255 0.7720 0.2294", "Ge": "0.0233 0.5047 0.7176; 0.5233 0.5046 0.7176; 0.9918 0.9917 0.6586; 0.4918 0.9917 0.6586; 0.2514 0.4886 0.6565; 0.7514 0.4886 0.6565; 0.9948 0.6885 0.5788; 0.4948 0.6885 0.5788; 0.2442 0.1864 0.5786; 0.7442 0.1864 0.5786; 0.9943 0.3903 0.5001; 0.4943 0.3903 0.5001; 0.2444 0.8898 0.4999; 0.7444 0.8898 0.4999; 0.4940 0.0941 0.4214; 0.9940 0.0941 0.4214; 0.2447 0.5921 0.4212; 0.7447 0.5921 0.4212; 0.0011 0.7928 0.3435; 0.5011 0.7928 0.3435; 0.7413 0.2897 0.3414; 0.2413 0.2897 0.3414; 0.7728 0.7772 0.2824; 0.2728 0.7772 0.2824", "O": "0.8327 0.4716 0.7110; 0.3327 0.4716 0.7110; 0.6200 0.7344 0.6832; 0.1201 0.7344 0.6832; 0.1025 0.2592 0.6825; 0.6025 0.2592 0.6825; 0.3479 0.2057 0.6321; 0.8479 0.2057 0.6321; 0.3879 0.7118 0.6318; 0.8879 0.7118 0.6318; 0.0963 0.9663 0.6046; 0.5963 0.9663 0.6046; 0.1440 0.4671 0.6031; 0.6440 0.4671 0.6031; 0.3949 0.4062 0.5542; 0.8949 0.4062 0.5542; 0.3445 0.9064 0.5540; 0.8445 0.9064 0.5540; 0.1445 0.1714 0.5246; 0.6445 0.1713 0.5246; 0.0937 0.6732 0.5245; 0.5937 0.6732 0.5245; 0.3436 0.6071 0.4755; 0.8436 0.6071 0.4755; 0.3944 0.1090 0.4754; 0.8944 0.1090 0.4754; 0.0944 0.3740 0.4460; 0.5944 0.3740 0.4460; 0.1448 0.8743 0.4458; 0.6448 0.8743 0.4458; 0.3937 0.8138 0.3969; 0.8937 0.8138 0.3969; 0.8461 0.3146 0.3953; 0.3461 0.3146 0.3953; 0.6375 0.5693 0.3682; 0.1375 0.5693 0.3682; 0.5976 0.0753 0.3678; 0.0976 0.0753 0.3678; 0.8522 0.0224 0.3175; 0.3522 0.0224 0.3175; 0.8695 0.5472 0.3168; 0.3695 0.5472 0.3168; 0.5822 0.8097 0.2890; 0.0822 0.8097 0.2890"}}, "notes_on_the_results": {"doubts": ["It lies on another cut of the crystal than the one that breaks the fewest bonds, on which it ended higher or left its phase. Like films may lie on either cut, and a difference between them can be mainly due to that.", "The bare film that its change counts from lies on another cut of the crystal, so that change includes rearranging the film from one cut to the other."]}, "run_times": ["a crystal's r²SCAN+rVV10 relaxation in VASP, with steps from PET-MAD (6 atoms): 347 s on 16 vCPUs (AMD EPYC).", "a search of the faces with the learned potential PET-MAD, 6 runs (36 to 76 atoms): 97 to 254 s each on 16 vCPUs (AMD EPYC, Intel Xeon).", "a film's r²SCAN+rVV10 relaxation in VASP, with steps from PET-MAD, 3 runs (36 atoms): 451 to 1,092 s each on 16 vCPUs (Intel Xeon).", "a film's r²SCAN+rVV10 relaxation in VASP, with steps from PET-MAD, 6 runs (76 atoms): 634 to 2,065 s each on 32 vCPUs (AMD EPYC, Intel Xeon).", "relaxations with the learned potential PET-MAD, 4 runs (36 to 76 atoms): 34 to 44 s each on 8 vCPUs (AMD EPYC, Intel Xeon).", "a film's single points in VASP, in r²SCAN+rVV10, r²SCAN, PBEsol and the LDA, with Bader's charges by critic2 (76 atoms): 2,265 s on 32 vCPUs (AMD EPYC).", "a film's one-shot HSE06 single point in VASP, after one in r²SCAN+rVV10 (76 atoms): 4,201 s on 32 vCPUs (AMD EPYC).", "a crystal's single points in VASP, in r²SCAN+rVV10, r²SCAN, PBEsol and the LDA, with Bader's charges by critic2, 2 runs (6 to 12 atoms): 152 to 303 s each on 8 vCPUs (AMD EPYC, Intel Xeon).", "a crystal's one-shot HSE06 single point in VASP, after one in r²SCAN+rVV10, 3 runs (6 to 12 atoms): 217 to 763 s each on 16 vCPUs (AMD EPYC, Intel Xeon).", "a crystal's single points in VASP, in r²SCAN+rVV10, r²SCAN, PBEsol and the LDA, with Bader's charges by critic2 (6 atoms): 267 s on 16 vCPUs (AMD EPYC).", "a film's single points in VASP, in r²SCAN+rVV10, r²SCAN, PBEsol and the LDA, with Bader's charges by critic2 (36 atoms): 723 s on 16 vCPUs (Intel Xeon).", "a film's one-shot HSE06 single point in VASP, after one in r²SCAN+rVV10 (36 atoms): 1,632 s on 16 vCPUs (AMD EPYC).", "a molecule's r²SCAN+rVV10 relaxation in VASP, and its single points in the other functionals, 2 runs (2 to 3 atoms): 457 to 496 s each on 16 vCPUs (AMD EPYC)."]}